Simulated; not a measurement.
{"material": "amorphous SiO₂/largely crystalline HfO₂ with an oxide layer of 50% Nb and 50% Tm, at 10.9×10¹⁴ cations/cm²", "family": "thinner and thicker dipole layers between amorphous silica and largely crystalline hafnia", "design": {"dopant": "Nb", "codopant": "Tm", "share": 50, "cations": 12}, "added_cations_1e14_per_cm2": {"Nb": 5.44, "Tm": 5.44}, "method": "Learned potentials made this structure. NEP89 quenched the two films, and PET-MAD relaxed them, and then, with every mass set to 25 u, melted the middle of the stack at 5000 K, held it at 3200 K for 4.5 ps, cooled it to 1400 K in 9 ps and then to 100 K, and relaxed it. r²SCAN in our DFT code at 500 eV (PAW, Γ point, dipole correction) then relaxed it for up to 12 steps, towards 0.12 eV/Å. Atoms tagged 0 stayed where the potentials put them, and those tagged 2 moved as one body. The undoped stacks' and crystalline oxides' values were calculated beforehand in our DFT code, with the same PAW files. A threshold shift is the vacuum step of a blank, which is the same stack with a layer of HfO₂, less this stack's. The learned potential is poor for open 4f shells, so it melted Lu in place of Tm, and only the DFT relaxation tells the two apart. There Tm is trivalent, with its 4f electrons held in the core, so their levels are left out of the gap. The blank's layer has as many cations as this one. What HSE06 adds to the blank is taken from a blank with eight. No cell was tested for whether bonds still join the silica to the hafnia.", "check_against_measurements": "At this dose the method failed its check. With La, Al and Y, mean shifts from the blank were 0.37 V off, where predicting no shift gives 0.29, though the three came out in the measured order. From the stack with no layer, which wasn't the check's zero, they were 0.20 V off. The measured values were interpolated or scaled from other doses, and the other elements and quantities are unchecked at this one. No measured shift was compared for Nb. No measured shift was compared for Tm.", "limits": "There is no silicon channel, gate metal or fixed charge, and the layer was put at the interface by hand. The potentials have no explicit long-range electrostatics. PET-MAD's energies favour large dipoles more than r²SCAN's do, so it probably exaggerates differences between layers. The slab's free faces can set its gap. The melt's height is fixed by an assumed volume for each oxide, which the added thickness mostly repeats.", "note": "This is one small glass. Its step scatters from glass to glass by 0.6 to 1.2 V, depending on the layer, so only the mean of many is a prediction. A state's shares are as our DFT code divides it among the atoms, and another division would give other shares.", "caution": "Some of these results are doubtful; see the notes after them.", "zero_of_the_shifts": "The blank only adds HfO₂ to HfO₂, which should shift nothing, yet its vacuum step lies 0.41 ± 0.05 V from that of the stack with no layer, for an unknown cause. So the zero of these shifts is unsure by about that much, and those from the blank were mostly more negative than the measured ones. This layer's mean shift is negative from the blank and positive from the stack with no layer, so the calculation doesn't show which way it moves a threshold.", "threshold_shift_of_all_cells_V": {"mean": -0.107, "standard_error": 0.078, "cells": 128, "mean_from_the_stack_with_no_layer": 0.303}, "r2SCAN": {"vacuum_step_hafnia_less_silica_eV": -1.246, "slab_gap_eV": 3.091, "highest_filled_state_shares": {"Si": 0.0, "O": 0.95, "Hf": 0.04, "Tm": 0.01, "Nb": 0.0}, "lowest_empty_state_shares": {"Si": 0.0, "O": 0.3, "Hf": 0.01, "Tm": 0.01, "Nb": 0.67}, "threshold_shift_V": -0.277, "largest_force_left_eV_per_angstrom": 0.063, "dopants": {"Nb": {"effective_coordination_number": 5.04, "oxygen_bond_angstrom": 1.937, "share_of_its_oxygens_on_Si": 0.12, "share_of_its_oxygens_on_Hf": 0.54}, "Tm": {"effective_coordination_number": 5.31, "oxygen_bond_angstrom": 2.212, "share_of_its_oxygens_on_Si": 0.24, "share_of_its_oxygens_on_Hf": 0.56}}, "Si_O_Si_bridges": 43, "oxygens_on_one_Si": 10, "O_O_bonds": 0}, "structure_from_the_learned_potentials": {"cell_angstrom": [10.5, 10.5, 31.0], "elements": "Si O O O O O O O O O Si Si O Si O O O O O Si O O Si Si Si O O Si O O O O O Si Si Si Si O O O Si O Si O O Si O Si O O O O O O O Si Si O O Si O Si Si O O Si O O O O O Si Hf Hf O Hf Hf O O O Hf O Hf O O O O O O O O O O O Hf Hf O O O O O O O O O O O Hf O O O Hf O Hf Hf O Hf O O Hf O Hf Hf O O Hf O O Hf O O Hf Hf O Hf O O O Hf O Hf O O Hf Tm O O O O Tm O Nb O O O O O O O O O O O Nb Nb Tm Nb Nb Tm O O O Tm O Tm Nb O O O O", "tags": "010010000000111110100001100110100011110101010110101010110010011000011110111212122212222222211122112221121221121212111212122211122111212111121221111111111111111111111111111111111111", "positions_angstrom": [[1.001, 0.464, 6.26], [0.904, 9.622, 10.173], [0.733, 9.462, 5.634], [10.414, 1.648, 5.919], [2.821, 9.696, 12.131], [9.079, 9.995, 8.597], [3.467, 5.588, 7.472], [7.79, 6.24, 5.272], [2.524, 7.428, 5.647], [0.857, 7.606, 7.585], [3.625, 1.691, 6.724], [9.263, 5.832, 5.855], [5.496, 0.074, 12.459], [4.366, 9.612, 11.69], [5.764, 8.767, 16.494], [9.572, 2.612, 12.355], [7.0, 6.354, 11.665], [1.061, 4.887, 7.822], [8.149, 0.51, 11.772], [0.24, 6.236, 8.215], [2.949, 3.075, 7.21], [9.174, 3.035, 7.952], [0.988, 7.881, 5.983], [6.462, 5.53, 10.373], [4.174, 3.378, 10.536], [4.939, 6.402, 5.324], [7.831, 2.153, 5.894], [7.087, 10.289, 12.769], [0.256, 6.38, 9.83], [4.55, 7.909, 7.404], [4.862, 2.053, 9.968], [6.599, 3.22, 7.952], [0.977, 0.293, 7.866], [2.572, 4.368, 8.085], [9.01, 1.756, 11.131], [0.043, 0.043, 9.173], [0.439, 6.451, 11.463], [7.283, 8.852, 10.376], [10.41, 6.859, 5.262], [9.708, 5.835, 12.237], [3.802, 6.824, 6.439], [7.876, 2.461, 10.222], [9.294, 2.764, 6.328], [7.704, 4.876, 9.577], [5.089, 1.95, 6.056], [6.632, 7.93, 11.582], [3.012, 4.033, 9.599], [7.906, 3.385, 8.929], [0.307, 10.474, 12.67], [3.947, 0.714, 7.957], [0.498, 10.465, 15.373], [9.305, 6.053, 7.479], [10.167, 1.34, 10.072], [6.349, 5.993, 7.434], [9.375, 5.704, 15.65], [9.506, 5.046, 17.134], [7.565, 9.588, 8.928], [6.233, 4.165, 5.497], [0.874, 7.904, 12.007], [6.339, 5.727, 5.827], [6.504, 0.295, 8.702], [4.976, 0.645, 9.179], [1.196, 9.488, 11.795], [2.498, 0.951, 5.812], [7.126, 8.416, 7.909], [6.422, 2.822, 6.365], [9.533, 4.225, 5.602], [1.76, 5.496, 11.932], [5.705, 6.791, 9.632], [3.412, 3.042, 11.943], [4.437, 9.97, 10.117], [5.906, 7.376, 8.139], [1.796, 2.808, 21.609], [8.723, 2.919, 21.623], [7.625, 0.271, 14.202], [8.765, 7.053, 25.309], [5.22, 8.02, 21.631], [1.761, 8.308, 23.725], [3.521, 9.447, 22.025], [1.765, 0.333, 23.919], [3.514, 9.72, 24.208], [5.264, 8.308, 23.727], [3.471, 5.467, 20.344], [0.017, 5.904, 25.732], [3.514, 3.097, 25.68], [8.764, 5.581, 23.923], [0.014, 8.343, 25.681], [5.262, 3.057, 23.723], [7.01, 3.096, 25.679], [7.014, 8.346, 25.684], [3.515, 0.657, 25.733], [0.043, 9.406, 22.053], [3.534, 4.196, 22.04], [5.26, 1.554, 20.043], [3.514, 4.468, 24.208], [0.014, 9.718, 24.211], [1.767, 9.48, 20.145], [5.215, 4.405, 20.068], [0.015, 3.095, 25.678], [7.013, 0.656, 25.738], [1.765, 3.058, 23.723], [5.4, 9.451, 20.156], [10.455, 4.256, 22.06], [3.515, 5.906, 25.736], [3.442, 6.852, 21.91], [8.763, 8.308, 23.727], [5.266, 0.332, 23.919], [0.092, 0.233, 20.378], [8.061, 5.464, 17.754], [5.263, 5.582, 23.92], [6.946, 2.984, 17.676], [7.014, 9.719, 24.213], [7.03, 1.678, 21.836], [1.766, 7.053, 25.307], [5.316, 2.968, 21.59], [7.063, 4.19, 22.015], [7.066, 0.236, 20.421], [8.763, 0.332, 23.924], [8.7, 1.592, 19.966], [5.265, 1.804, 25.307], [4.52, 7.208, 19.777], [8.764, 1.804, 25.308], [5.264, 7.054, 25.309], [7.012, 5.907, 25.733], [3.547, 1.712, 21.852], [3.462, 0.269, 20.395], [6.923, 6.972, 21.459], [0.015, 0.656, 25.734], [1.765, 1.805, 25.306], [8.073, 3.217, 14.513], [0.11, 6.836, 21.862], [1.782, 8.085, 21.615], [7.013, 4.469, 24.208], [4.041, 10.382, 18.347], [0.015, 4.469, 24.208], [9.771, 3.454, 17.135], [9.002, 4.214, 20.018], [6.573, 7.439, 18.456], [8.733, 8.073, 21.584], [1.767, 5.583, 23.916], [6.982, 10.359, 16.141], [3.51, 8.347, 25.678], [8.763, 3.058, 23.724], [8.687, 2.047, 17.974], [7.146, 5.6, 19.763], [3.302, 5.385, 18.19], [4.138, 3.301, 16.644], [0.632, 8.309, 17.401], [0.171, 5.631, 18.166], [9.534, 4.497, 13.796], [1.672, 6.782, 19.839], [1.757, 6.85, 17.748], [1.688, 4.315, 20.229], [1.831, 1.469, 20.024], [5.613, 5.559, 16.061], [3.595, 4.79, 14.349], [5.344, 4.454, 10.808], [8.786, 0.938, 16.293], [0.989, 3.499, 13.979], [8.531, 8.832, 16.327], [9.054, 6.744, 20.03], [2.029, 5.979, 16.119], [7.018, 9.434, 22.085], [10.488, 5.492, 20.434], [2.409, 4.19, 13.08], [6.433, 3.377, 15.667], [10.137, 9.82, 16.783], [3.817, 5.059, 16.369], [7.299, 7.035, 16.537], [8.782, 9.548, 20.208], [3.366, 7.888, 17.571], [7.305, 8.671, 12.866], [9.674, 1.155, 14.017], [5.02, 8.131, 11.817], [5.103, 1.734, 17.912], [4.958, 8.564, 18.324], [0.001, 1.706, 21.783], [10.299, 0.469, 18.294], [6.959, 0.351, 18.198], [5.732, 1.35, 15.87]]}, "structure_after_r2SCAN": {"cell_angstrom": [10.5, 10.5, 31.0], "elements": "Si O O O O O O O O O Si Si O Si O O O O O Si O O Si Si Si O O Si O O O O O Si Si Si Si O O O Si O Si O O Si O Si O O O O O O O Si Si O O Si O Si Si O O Si O O O O O Si Hf Hf O Hf Hf O O O Hf O Hf O O O O O O O O O O O Hf Hf O O O O O O O O O O O Hf O O O Hf O Hf Hf O Hf O O Hf O Hf Hf O O Hf O O Hf O O Hf Hf O Hf O O O Hf O Hf O O Hf Tm O O O O Tm O Nb O O O O O O O O O O O Nb Nb Tm Nb Nb Tm O O O Tm O Tm Nb O O O O", "tags": "010010000000111110100001100110100011110101010110101010110010011000011110111212122212222222211122112221121221121212111212122211122111212111121221111111111111111111111111111111111111", "positions_angstrom": [[1.001, 0.464, 6.26], [0.949, 9.659, 10.172], [0.733, 9.462, 5.634], [10.414, 1.648, 5.919], [2.889, 9.751, 12.146], [9.079, 9.995, 8.597], [3.467, 5.588, 7.472], [7.79, 6.24, 5.272], [2.524, 7.428, 5.647], [0.857, 7.606, 7.585], [3.625, 1.691, 6.724], [9.263, 5.832, 5.855], [5.587, 0.093, 12.497], [4.438, 9.646, 11.725], [6.059, 8.88, 16.57], [9.674, 2.688, 12.323], [7.039, 6.374, 11.659], [1.061, 4.887, 7.822], [8.225, 0.569, 11.823], [0.24, 6.236, 8.215], [2.949, 3.075, 7.21], [9.174, 3.035, 7.952], [0.988, 7.881, 5.983], [6.489, 5.555, 10.366], [4.201, 3.401, 10.527], [4.939, 6.402, 5.324], [7.831, 2.153, 5.894], [7.184, 10.311, 12.81], [0.312, 6.393, 9.834], [4.55, 7.909, 7.404], [4.877, 2.073, 9.952], [6.599, 3.22, 7.952], [0.977, 0.293, 7.866], [2.572, 4.368, 8.085], [9.07, 1.804, 11.137], [0.048, 0.047, 9.175], [0.526, 6.493, 11.465], [7.319, 8.874, 10.386], [10.41, 6.859, 5.262], [9.776, 5.921, 12.243], [3.802, 6.824, 6.439], [7.903, 2.476, 10.236], [9.294, 2.764, 6.328], [7.72, 4.886, 9.564], [5.089, 1.95, 6.056], [6.691, 7.956, 11.601], [3.028, 4.043, 9.599], [7.906, 3.385, 8.929], [0.374, 10.509, 12.662], [3.947, 0.714, 7.957], [0.724, 10.62, 15.371], [9.305, 6.053, 7.479], [10.19, 1.361, 10.051], [6.349, 5.993, 7.434], [9.581, 5.768, 15.71], [9.774, 5.172, 17.224], [7.565, 9.588, 8.928], [6.233, 4.165, 5.497], [0.971, 7.944, 11.996], [6.339, 5.727, 5.827], [6.504, 0.295, 8.702], [4.983, 0.656, 9.178], [1.269, 9.529, 11.79], [2.498, 0.951, 5.812], [7.126, 8.416, 7.909], [6.422, 2.822, 6.365], [9.533, 4.225, 5.602], [1.848, 5.55, 11.977], [5.718, 6.811, 9.636], [3.494, 3.084, 11.967], [4.495, 9.987, 10.148], [5.906, 7.376, 8.139], [2.11, 3.015, 21.682], [9.034, 3.129, 21.694], [7.75, 0.266, 14.244], [9.088, 7.268, 25.387], [5.531, 8.224, 21.718], [2.085, 8.522, 23.802], [3.85, 9.653, 22.101], [2.088, 0.548, 23.997], [3.837, 9.934, 24.286], [5.587, 8.522, 23.804], [3.78, 5.658, 20.413], [0.34, 6.118, 25.81], [3.837, 3.311, 25.757], [9.088, 5.796, 24.0], [0.338, 8.558, 25.759], [5.586, 3.272, 23.801], [7.333, 3.31, 25.756], [7.337, 8.561, 25.762], [3.839, 0.871, 25.811], [0.356, 9.626, 22.121], [3.842, 4.402, 22.114], [5.567, 1.746, 20.122], [3.838, 4.683, 24.286], [0.338, 9.933, 24.288], [2.077, 9.685, 20.227], [5.519, 4.592, 20.145], [0.338, 3.31, 25.755], [7.336, 0.871, 25.815], [2.088, 3.273, 23.801], [5.734, 9.631, 20.228], [10.78, 4.472, 22.142], [3.838, 6.12, 25.813], [3.75, 7.051, 21.99], [9.087, 8.522, 23.804], [5.589, 0.547, 23.996], [0.404, 0.441, 20.43], [8.352, 5.611, 17.871], [5.586, 5.797, 23.997], [7.219, 3.125, 17.667], [7.337, 9.933, 24.29], [7.344, 1.893, 21.91], [2.089, 7.268, 25.384], [5.626, 3.168, 21.667], [7.378, 4.411, 22.081], [7.37, 0.443, 20.495], [9.086, 0.546, 24.001], [8.987, 1.822, 20.013], [5.588, 2.018, 25.384], [4.829, 7.397, 19.869], [9.087, 2.019, 25.386], [5.587, 7.268, 25.386], [7.336, 6.122, 25.81], [3.863, 1.914, 21.934], [3.772, 0.464, 20.479], [7.242, 7.204, 21.553], [0.338, 0.871, 25.811], [2.089, 2.02, 25.384], [8.359, 3.197, 14.576], [0.445, 7.043, 21.959], [2.101, 8.284, 21.694], [7.336, 4.684, 24.286], [4.344, 10.539, 18.435], [0.338, 4.684, 24.285], [10.069, 3.588, 17.266], [9.321, 4.452, 20.128], [6.875, 7.59, 18.538], [9.053, 8.301, 21.665], [2.09, 5.798, 23.994], [7.242, 10.478, 16.228], [3.834, 8.562, 25.756], [9.087, 3.272, 23.802], [8.94, 2.164, 18.002], [7.457, 5.806, 19.883], [3.609, 5.538, 18.248], [4.396, 3.448, 16.682], [0.996, 8.499, 17.414], [0.45, 5.816, 18.218], [9.727, 4.567, 13.813], [1.987, 6.981, 19.901], [2.048, 7.01, 17.819], [1.995, 4.519, 20.304], [2.152, 1.68, 20.1], [5.891, 5.675, 16.07], [3.783, 4.871, 14.38], [5.373, 4.478, 10.799], [9.036, 1.056, 16.31], [1.17, 3.574, 14.017], [8.828, 8.958, 16.408], [9.379, 6.977, 20.123], [2.315, 6.132, 16.188], [7.339, 9.662, 22.167], [10.799, 5.704, 20.526], [2.58, 4.278, 13.121], [6.663, 3.475, 15.655], [10.431, 9.967, 16.811], [4.084, 5.208, 16.413], [7.583, 7.145, 16.603], [9.09, 9.768, 20.284], [3.691, 8.022, 17.638], [7.399, 8.693, 12.867], [9.781, 1.232, 14.03], [5.083, 8.16, 11.86], [5.365, 1.908, 17.978], [5.256, 8.716, 18.405], [0.303, 1.92, 21.833], [10.572, 0.617, 18.334], [7.25, 0.523, 18.268], [5.979, 1.456, 15.949]]}, "notes_on_the_results": {"known_limit": "Where our DFT code holds a lanthanide's 4f shell in the core, it uses pslibrary's PAW files with an added f projector. That projector was set by agreement with VASP, so a repeat in VASP isn't wholly independent. "}, "run_times": ["melt and quench of 2 cells with the learned potential PET-MAD, 64 runs (180 atoms): 2,581 to 5,042 s each on 4 vCPUs (AMD EPYC, Intel Xeon).", "r²SCAN relaxation in our DFT code, 128 runs (180 atoms): 157 to 736 s each on 16 vCPUs (AMD EPYC, Intel Xeon).", "HSE06 single point in our DFT code, 4 runs (180 atoms): 952 to 1,019 s each on 16 vCPUs (AMD EPYC)."]}